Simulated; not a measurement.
{"formula": "Ca2ZnRhO6", "space_group": "P2_1/c", "property": "orbital make-up of the electronic states", "method": {"name": "r²SCAN, with Löwdin's projections of the states", "program": "our DFT code", "known_error": "In our tests on 61 crystals, our DFT code and VASP agreed within 0.05 eV on a centre and 1 point on a share nine times in ten, but another choice of orbitals often changes a share by 10 to 60% of itself, and typically moves a centre by 0.1 eV, or by 0.3 for an early metal's d and 0.7 for a metal's p."}, "notes": ["Our DFT code projects the states on free atoms' orbitals, made orthogonal by Löwdin's method, and our own script averages over energy, so counts and shares are approximate.", "A shell's centre is the mean energy of the middle 80% of its filled states, over all its element's atoms, and its marks are the means around their 10% and 90% points. Its count includes its share of the bonds, so a formally empty shell has one too.", "What a shell has below the lowest energy that is counted, as in the 2s bands of N, O and F, is left out, so its count can be short.", "In our tests against measurement (in arXiv:1505.05245 and arXiv:2007.11150), r²SCAN put the d states of Zn and Cd 1.6 to 3.2 eV too high.", "Energies are from the valence-band top, and states are counted down to −12 eV, or −17 for Zn 3d. A shell may have gaps between its marks, so its centre is a mean and needn't be a level. Weight in a distant band can pull a mark far out, and the centre too.", "The shares of the highest filled and the lowest empty state are means over any states that are degenerate with them. Those within 0.3 eV can differ, since a flatter band nearby can outweigh that state.", "The rest of the states lies in shells that aren't named, such as most elements' outer s, or in no orbital, as between the atoms. Most metals' empty p shells aren't projected on, so their neighbours' counts and shares take in part of that weight.", "The empty d shell of Ca is projected on for the shares, and not for the counts.", "The d shell of Ca is wide enough to take in part of the neighbours' states, so its weight in the filled states can be too high.", "The remaining notes are on the crystal's structure and ground state.", "r²SCAN can choose the wrong magnetic order, or give one to a crystal that really has none."], "caution": "The crystal's structure or ground state is in some doubt; see the notes after the results.", "values": {"filled_shells": {"Zn 3d": {"electrons_per_atom": 9.9, "centre_eV": -4.62, "lower_mark_eV": -5.7, "upper_mark_eV": -2.3}, "Rh 4d": {"electrons_per_atom": 6.5, "centre_eV": -4.72, "lower_mark_eV": -6.3, "upper_mark_eV": -0.8}, "O 2p": {"electrons_per_atom": 5.1, "centre_eV": -2.29, "lower_mark_eV": -5.5, "upper_mark_eV": -0.5}}, "shares_within_0.3_eV_of_the_valence_band_top_percent": {"O 2p": 78, "Rh 4d": 12, "Zn 3d": 6, "Ca 3d": 2, "the rest": 2}, "shares_within_0.3_eV_of_the_conduction_band_bottom_percent": {"O 2p": 49, "Rh 4d": 44, "Ca 3d": 3, "Zn 3d": 1, "the rest": 4}, "shares_of_the_highest_filled_state_percent": {"O 2p": 70, "Rh 4d": 23, "Zn 3d": 3, "Ca 3d": 2, "the rest": 2}, "shares_of_the_lowest_empty_state_percent": {"Rh 4d": 48, "O 2p": 42, "Ca 3d": 3, "Zn 3d": 2, "the rest": 4}}, "structure": {"cell": {"a": 5.368, "b": 5.578, "c": 9.321, "beta": 125.13}, "sites": [["Ca", "4e", 0.2342, 0.0614, 0.7487], ["Zn", "2a", 0, 0, 0], ["Rh", "2d", 0.5, 0, 0.5], ["O", "4e", 0.1618, 0.1919, 0.4534], ["O", "4e", 0.2613, 0.7124, 0.4489], ["O", "4e", 0.3515, 0.0286, 0.2568]], "relaxed_in": "r²SCAN", "starting_structure": "a calculated one from the Alexandria database"}, "ground_state": {"method": "r²SCAN", "program": "our DFT code", "energy_above_hull_meV_per_atom": 44, "magnetic_order": "antiferromagnetic"}, "notes_on_the_results": {"notes": ["The remaining notes are on the crystal's structure and ground state.", "Without a U, the gap in r²SCAN of a compound with moments on an open d shell can be several times too narrow.", "The ground state leaves out spin–orbit coupling, which is strong on Rh, and can change or remove the moments, and with them the order and any gap."]}, "run_times": {"this_property": ["Our DFT code, r²SCAN single point with density of states, 2 runs (40 atoms, 4×4×4 k-mesh, 392-point k-mesh for the density of states, spin-polarised): 2.9 to 3.4 min each on 16 vCPUs (AMD EPYC).", "Of these, the runs added for the analysis of the shells (methods run: r²SCAN) used 47 vCPU-minutes.", "Of these, the runs added for the analysis of the band edges (methods run: r²SCAN) used 54 vCPU-minutes.", "A calculation may also rest on runs that weren't added for it."]}}